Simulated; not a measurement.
{"formula": "Mg3Pd12Pt", "space_group": "P4/mmm", "property": "plasma frequency and Fermi velocity", "method": {"name": "r²SCAN", "program": "The DFT code and BoltzTraP2 26.3.1", "known_error": "In our tests on 28 metals, its plasma frequencies missed the measured ones by 13% in the median and were mostly too high, most of all in the magnets Fe and FeSn, at 1.7 and 2.6 times the measured."}, "notes": ["BoltzTraP2 interpolated the bands from 10008 irreducible k-points. The sums over the Fermi surface are at 300 K, without spin–orbit coupling. The plasma frequency is Drude's, unscreened. All electrons are taken to have one mean free path λ, which isn't calculated. Correlations that make electrons heavier are left out."], "values": {"plasma_frequency_eV": 4.43, "rms_fermi_velocity_1e5_m_per_s": 3.07, "resistivity_times_mean_free_path_1e-16_ohm_m2": 9.9, "lowest_plasma_frequency_eV": 3.7, "highest_plasma_frequency_eV": 4.75, "resistivity_times_mean_free_path_along_best_axis_1e-16_ohm_m2": 9.02, "resistivity_times_mean_free_path_along_worst_axis_1e-16_ohm_m2": 12.3}, "structure": {"cell": {"a": 3.906, "c": 15.845}, "sites": [["Mg", "1a", 0, 0, 0], ["Mg", "2g", 0, 0, 0.2501], ["Pd", "1c", 0.5, 0.5, 0], ["Pd", "1d", 0.5, 0.5, 0.5], ["Pd", "2h", 0.5, 0.5, 0.2499], ["Pd", "4i", 0, 0.5, 0.1251], ["Pd", "4i", 0, 0.5, 0.3747], ["Pt", "1b", 0, 0, 0.5]], "relaxed_in": "r²SCAN", "starting_structure": "a calculated one from the Alexandria database"}, "ground_state": {"method": "r²SCAN", "program": "dft", "energy_above_hull_meV_per_atom": 24, "magnetic_order": "none"}, "notes_on_the_results": {"notes": ["The plasma frequency is 4.75 eV in the ab plane and 3.70 along c, with a root mean square of 4.43. On their own k-mesh, these sums have 1.20 states per eV and atom at the Fermi level.", "The resistivity times λ is 9.02 × 10⁻¹⁶ Ω m² in the ab plane and 12.3 along c, with a harmonic mean of 9.90."]}, "run_times": {"this_property": ["r²SCAN single point with band energies, 68 runs (16 atoms, 196 k-points): from 9 s (bands at 44 k-points) to 98 s (bands at 290 k-points) on 16 vCPUs, summing to 39 min.", "BoltzTraP2, band interpolation and Boltzmann transport, 5 runs (16 atoms): from 4 s (13 bands, 44 irreducible k-points) to 21 s (14 bands, 1,377 irreducible k-points) on 4 vCPUs (AMD EPYC), summing to 47 s.", "BoltzTraP2, band interpolation and Boltzmann transport, 2 runs (16 atoms): 78 s (14 bands, 3,780 irreducible k-points) and 8.6 min (15 bands, 10,008 irreducible k-points) on 32 vCPUs.", "Together these used 16 vCPU-hours."]}}